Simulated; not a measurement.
{"formula": "RbSb3Se5", "space_group": "Pnma", "property": "refractive index and optical absorption", "method": {"name": "r²SCAN+rVV10 by independent particles, moved to HSE06's gap, without excitons, local fields, phonons or spin–orbit coupling", "program": "dft", "known_error": "In our tests on 54 crystals with direct gaps over 1.2 eV, it missed the refractive index measured below the gap by 3% on average, while Abbe numbers were about a quarter too high, and absorption near the edge was often only half the measured."}, "notes": ["If p, d or f levels of Sb form a band edge, spin–orbit coupling mixes them, which can brighten a weak or forbidden transition, though not one that parity forbids, and can shrink the spread between polarisations.", "The onsets share the error of HSE06's gap. In our tests on 150 semiconductors to which it gave 1 to 4 eV, HSE06 missed the measured gap by 0.3 eV on average, and was up to about 1 eV too narrow in ionic ones.", "Coordinates of k are in the reciprocal axes of the conventional cell.", "The remaining notes are on the crystal's structure and ground state.", "A real form can lie above another if it is made at high pressure or temperature. DFT can also misrank two forms, as r²SCAN puts rutile above anatase, and hcp Co above bcc.", "Without spin–orbit coupling, a narrow gap in r²SCAN+rVV10 of a compound of Sb, Te, Hg or Tl can be too wide as well as too narrow."], "caution": "Some of these results are doubtful; see the notes after them.", "values": {"refractive_index_at_long_wavelengths": 3.61, "electronic_permittivity": 13.0, "refractive_index_at_589_nm": 4.71, "refractive_index_at_589_nm_by_polarisation": {"along a": 4.42, "along b": 5.35, "along c": 4.3}, "birefringence_at_long_wavelengths": 0.272, "birefringence_at_589_nm": 1.042, "abbe_number": null, "onset_of_direct_absorption_at_1_per_μm_eV": 1.22, "onset_above_band_gap_eV": 0.05, "onset_of_direct_absorption_at_10_per_μm_eV": 1.77, "direct_absorption_at_589_nm_per_μm": 25, "efficiency_of_an_ideal_solar_cell_0.5_μm_thick_by_direct_absorption_percent": 29.6}, "structure": {"cell": {"a": 22.14, "b": 4.06, "c": 12.285}, "sites": [["Rb", "4c", 0.092, 0.25, 0.1754], ["Sb", "4c", 0.1614, 0.25, 0.8327], ["Sb", "4c", 0.1978, 0.25, 0.473], ["Sb", "4c", 0.4406, 0.25, 0.1213], ["Se", "4c", 0.0389, 0.25, 0.7841], ["Se", "4c", 0.0772, 0.25, 0.4563], ["Se", "4c", 0.2958, 0.25, 0.8216], ["Se", "4c", 0.3213, 0.25, 0.1572], ["Se", "4c", 0.3387, 0.25, 0.4855]], "relaxed_in": "r²SCAN+rVV10", "starting_structure": "a calculated one from the Materials Project"}, "ground_state": {"method": "r²SCAN+rVV10", "program": "dft", "energy_above_hull_meV_per_atom": 22, "magnetic_order": "none"}, "notes_on_the_results": {"notes": ["Every transition is moved up by 0.27 eV, which makes the least direct gap 1.20 eV, as in HSE06. The band gap in HSE06 is 1.18 eV, and without phonons nothing is absorbed between the two.", "The transition across r²SCAN+rVV10's least direct gap, at the zone-boundary point k = (0.5, 0, 0), is weak: its Kane energy 2|p|²/m is 0.62 eV, as a mean over polarisations (0.16 along a, 0.00 along b and 1.7 along c). Several states lie at each end, and the Kane energy is summed over those at one end. The first transition at that point whose mean Kane energy is 1 eV or more lies 0.57 eV higher.", "Some polarisation reaches 1 per μm at 1.20 eV, and at 1.50 eV all of them do, a spread of 0.30 eV. By axis, it is first reached at 1.50 eV along a, 1.47 eV along b and 1.20 eV along c.", "Up to 8 eV, the mean ε₂, smoothed by 0.1 eV, has a peak of 22 at 3.3 eV.", "Light of 589 nm lies above the direct gap, so the index there is the real part of a complex one, which we haven't tested and which can change fast with the wavelength. The mean index doesn't rise from 656 nm to 486, where it is 4.52 and 4.48, so it has no Abbe number.", "Sunlight (AM1.5G) offers 41.2 mA/cm² above the band gap of 1.18 eV, of which a film 500 nm thick on a mirror, with no reflection at its front, absorbs 36.6. With only the radiative loss of a perfect absorber with that gap, a film's efficiency would be 29.6%.", "Spin–orbit coupling, which is left out, narrows the least direct gap by 0.08 eV, and may move the onsets by as much.", "The remaining notes are on the crystal's structure and ground state.", "The crystal lies 22 meV per atom above another structure of this formula, a measured one (COD 1540959) in space group P2_1/c."]}, "run_times": {"this_property": ["HSE06 single point with band energies (36 atoms, 6 k-points, bands at 7 k-points): 63 s on 32 vCPUs (Intel Xeon).", "r²SCAN+rVV10 single point with independent-particle optics (36 atoms, 42 k-points, 460 bands, k·p interpolation between the k-points): 2.4 min on 16 vCPUs (Intel Xeon).", "r²SCAN+rVV10 single point with independent-particle optics (36 atoms, 42 k-points, 1 k-point for the optics, 57 empty bands): 1.9 min on 16 vCPUs (Intel Xeon).", "Together these used 1.7 vCPU-hours."]}}